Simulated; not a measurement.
{"formula": "CH3NH3AsO2·H2O", "space_group": "P2_1", "property": "second-order optical susceptibility", "method": {"name": "r²SCAN perturbation theory to third order, for the electrons at low frequency with the ions held, on the structure from r²SCAN+rVV10", "program": "The DFT code, with our own scripts for the figures over directions", "known_error": "In our tests on 17 crystals with gaps over 1.5 eV in r²SCAN, a main entry was typically 15% from the one measured with infrared light and at worst 3 times it, in NaNO₂, and small entries were far rougher."}, "notes": ["The response has local fields but no excitons, and keeps r²SCAN's own gap, which is about 4.4 eV on its k-mesh, though a mesh can miss the band edges.", "d is half of χ⁽²⁾, in Voigt's notation with x along a, y along b and z normal to both. Symmetry, and Kleinman's at low frequency, gives the entries that aren't listed, and all change sign in the inverted crystal.", "A powder's d is Kurtz and Perry's root mean square over orientations, which ignores phase matching. The largest d is a size, without its sign.", "Miller's ratio is the powder's d over the cube of the mean linear susceptibility.", "The groups that contain hydrogen are held in one orientation here. In a real crystal such groups often turn or are disordered, which can average their share of the effect away.", "The remaining notes are on the crystal's structure and ground state.", "The gap in r²SCAN+rVV10 is typically 20 to 30% too narrow, by our tests."], "structure": {"cell": {"a": 5.411, "b": 4.652, "c": 10.226, "beta": 94.47}, "sites": [["C", "2a", 0.0411, 0, 0.1603], ["H", "2a", 0.1102, 1.0002, 0.3623], ["H", "2a", 0.1212, 0.4986, 0.9097], ["H", "2a", 0.149, 0.1939, 0.1462], ["H", "2a", 0.1491, 0.6806, 0.6899], ["H", "2a", 0.1453, 0.3096, 0.6904], ["H", "2a", 0.1549, 0.8116, 0.145], ["H", "2a", 0.4206, 0.0025, 0.85], ["H", "2a", 0.4989, 0.8283, 0.9804], ["As", "2a", 0.4371, 0.4883, 0.395], ["O", "2a", 0.3004, 0.9944, 0.6877], ["O", "2a", 0.4349, 0.1094, 0.4431], ["O", "2a", 0.4859, 0.5156, 0.0635], ["N", "2a", 0.0415, 0.4964, 0.7048]], "relaxed_in": "r²SCAN+rVV10", "starting_structure": "a measured one from the Crystallography Open Database"}, "values": {"powder_d_pm_per_V": 0.3, "largest_d_with_pump_and_harmonic_polarised_alike_pm_per_V": 0.5, "light_polarised_for_that_d": "at θ = 58° from z and φ = 71° from x", "d_pm_per_V": {"d22": 0.45, "d23": 0.21, "d14": 0.19, "d16": -0.07}, "refractive_indices_for_light_polarised": {"at θ = 63° from z and φ = 0° from x": 1.555, "at θ = 27° from z and φ = 180° from x": 1.602, "along b": 1.662}, "miller_ratio_pm_per_V": 0.076}, "ground_state": {"method": "r²SCAN+rVV10", "program": "dft", "energy_above_hull_meV_per_atom": 66, "magnetic_order": "none"}, "run_times": {"this_property": ["r²SCAN DFPT Raman tensors and χ⁽²⁾ with their ground state (28 atoms, 24 k-points, 40-point k-mesh for the density and further k-points of its own for the field's response): 49 s on 16 vCPUs (AMD EPYC)."]}}